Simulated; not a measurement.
{"step": "Si–H–Si → Si–Si + H on a nearby anion, in a cell of charge +1", "site": "a vacancy of O", "place": "1.9 Å into the amorphous Si₄O₅N₂ from interface 1, Si(001) under Si₄O₅N₂", "stack": "Si₄O₅N₂ on Si(001)", "series": ["the reactions of one O vacancy (at O231, a vacancy of O) in a stack of Si₄O₅N₂ on Si(001), by the reagent", "the step Si–H–Si → Si–Si + H on a nearby anion, in a cell of charge +1, at the O vacancy of amorphous Si₄O₅N₂ in a stack of Si₄O₅N₂ on Si(001), by its depth at interface 1, Si(001) under Si₄O₅N₂"], "model": "The clean cell has 236 atoms and is 11.5 × 11.5 Å in the plane. It repeats 18 Å of Si and 11 Å of amorphous Si₄O₅N₂, with no vacuum. In the plane the Si has r²SCAN's lattice constant (a = 5.444 Å). The film is one small, fully bonded network of about 2.4 g/cm³, which stands in for the glass. The channel's atoms with one, two and three bonds to O or N number 4, 4 and 1 at interface 1, and 4, 5 and 3 at interface 2. The cell is one of 48 networks that were annealed by switching bonds under a model of springs, with six H atoms on chosen sorts of site. The learned potential PET-MAD relaxed the lowest, and r²SCAN chose among eight for a low energy, a clean gap, a small field in the channel and a usual density. The cell was aged until 47 anneals and pushes with PET-MAD proposed nothing that r²SCAN put 0.01 eV lower. r²SCAN then relaxed its atoms and its period. A real interface has many local structures, and this is only one.", "method": "Plane-wave PAW DFT in our DFT code, with waves that fade out about a cutoff of 510 eV and end at 561, the one k-point (¼, ¼, ¼) and 0.01 eV of Gaussian smearing. A model of springs sketched routes for this step, with its possible partners and the sides from which they meet. A learned potential followed those, and proposed 3 routes. The meta-GGA r²SCAN took a single point at each one's top, and relaxed the ends of the lowest 2, with all atoms free in a fixed lattice. It ran a climbing-image nudged elastic band of five inner images on 1 of them. The screened hybrid HSE06 then relaxed that route's ends and band again. The values in the double range-separated hybrid HISS are single points on HSE06's structures. A charge's periodic images are removed by this study's own solution of Komsa and Pasquarello's model for layered dielectrics. A band edge is the bulk's in the same functional, lined up by the potential in its layer. Every functional's start, top and end were solved with a search for lower electronic states. This is one step at one site of one model, and another mechanism can be lower. The energies have no vibrations, tunnelling or temperature.", "known_errors": "Against 10 measured activation energies of H₂'s reaction with dangling bonds and of the H's loss, with zero-point terms, HSE06 was 0.35 eV off on average (16% of their size). That missed our marks, but beat predicting no change between like cases. The others' mean misses were: HISS 0.36 eV (17%), r²SCAN 0.39 eV (18%). At the Si and Ge of a channel, its barriers counted from H₂ in the gas were on average 0.33 eV too low (21%), and its energies to free an H atom 0.48 eV too high (18%). Some of the measured barriers count from H₂ dissolved in the oxide, which could move that first error by 0.1 eV (6%) either way. Those are all in Si, SiGe, SiC or SiO₂, and no other material's, passivant's or step's energy was checked. In 162 cases drawn at random, a wider search from another seed found a top over 0.1 eV lower in r²SCAN for 11, by up to 1.05 eV (65% of its barrier). In 124 cases, VASP's r²SCAN barrier on the same structures differed by 0.01 eV on average (0.9%).", "conventions": "The reaction energy is the end's less the start's. Each is this route's own local minimum, with the reactants or the products side by side, and their lowest form can lie well under it. Atoms keep their numbers in the clean stack, but for added ones and the site's own H, which follow those, and z runs across the layers. Each near atom is given in one periodic image, so a bond may cross the cell's edge. An IAO charge is an atom's charge in our DFT code's intrinsic atomic orbitals. This thin cell's gap is wider than the bulk's, so it can hold a carrier on atoms that it would leave in a thick layer.", "bonds_in_HSE06": {"broken": ["Si176–H237", "Si178–H237"], "formed": ["N131–H237", "Si176–Si178"]}, "barrier_eV": {"HSE06": 1.89, "HISS": 2.1, "r²SCAN": 1.87}, "reverse_barrier_eV": {"HSE06": 2.46, "HISS": 2.62, "r²SCAN": 2.33}, "reaction_energy_eV": {"HSE06": -0.57, "HISS": -0.52, "r²SCAN": -0.46}, "agreement_of_the_functionals": {"spread_of_the_barrier": "0.23 eV, or 12% of HSE06's barrier", "all_give_the_reaction_energy_one_sign": true}, "paths": {"HSE06": {"distance_along_it_angstrom": [0.0, 0.48, 1.06, 1.61, 2.19, 2.72, 3.32], "uncorrected_energy_eV": [0.0, 0.12, 0.78, 1.89, 0.43, -0.35, -0.56], "lengths_angstrom": {"N131–H237": [2.66, 2.48, 2.07, 1.49, 1.04, 1.03, 1.03], "Si176–Si178": [3.1, 3.08, 2.93, 2.73, 2.57, 2.46, 2.44], "Si176–H237": [1.64, 1.6, 1.63, 1.98, 2.45, 2.89, 3.29], "Si178–H237": [1.66, 1.65, 1.65, 1.64, 1.91, 2.23, 2.38]}}, "r²SCAN": {"distance_along_it_angstrom": [0.0, 0.76, 1.05, 1.59, 2.17, 2.72, 3.27], "uncorrected_energy_eV": [0.0, 0.38, 0.84, 1.87, 0.51, -0.25, -0.45], "lengths_angstrom": {"N131–H237": [2.66, 2.28, 2.05, 1.49, 1.04, 1.03, 1.04], "Si176–Si178": [3.1, 3.02, 2.93, 2.73, 2.57, 2.47, 2.45], "Si176–H237": [1.64, 1.59, 1.65, 1.98, 2.46, 2.91, 3.29], "Si178–H237": [1.66, 1.66, 1.65, 1.64, 1.92, 2.22, 2.39]}}}, "hydrogen's_vibrations_in_r²SCAN": {"moving_atoms_with_all_others_held": ["H237"], "harmonic_modes_per_cm": {"start": [788, 1090, 1741], "top": ["1377i", 959, 1716], "end": [1011, 1220, 3042]}, "zero_point_energy_to_add_eV": {"barrier": {"H": -0.059, "D": -0.041}, "reverse_barrier": {"H": -0.161, "D": -0.114}, "reaction_energy": {"H": 0.103, "D": 0.073}}}, "rates": {"about": "Estimates as (kT/h) exp(−barrier/kT), with any zero-point term above, and with no entropy or tunnelling. They are for atoms that already lie as at that end, so the supply of a reactant isn't in them. A barrier under 0.15 eV has none, nor has a path with no top between its ends, or an end that is held or that lies over a dip. The isotope ratio is from the harmonic partition functions of the modes above. An error of 0.1 eV is a factor of 18 at 125 °C, and of 6 at 400 °C.", "forward at 125 °C": {"log10_per_second": {"HSE06": -10.3, "HISS": -12.9, "r²SCAN": -10.0}, "spread_in_decades": 2.9, "rate_over_that_with_D_for_every_moving_H": 1.8}, "forward at 400 °C": {"log10_per_second": {"HSE06": -0.6, "HISS": -2.1, "r²SCAN": -0.4}, "spread_in_decades": 1.7, "rate_over_that_with_D_for_every_moving_H": 1.5}, "reverse at 125 °C": {"log10_per_second": {"HSE06": -16.2, "HISS": -18.2, "r²SCAN": -14.5}, "spread_in_decades": 3.7, "rate_over_that_with_D_for_every_moving_H": 4.0}, "reverse at 400 °C": {"log10_per_second": {"HSE06": -4.1, "HISS": -5.3, "r²SCAN": -3.1}, "spread_in_decades": 2.2, "rate_over_that_with_D_for_every_moving_H": 2.4}}, "electrons_in_HSE06": {"gap of Si, eV": 1.13, "start": {"iao_charges": {"H237": -0.22, "Si178": 1.42, "Si176": 1.64, "N131": -1.12}}, "top": {"iao_charges": {"H237": 0.15, "Si178": 1.25, "Si176": 1.39, "N131": -1.05}, "localised orbitals over the valence edge of Si": [{"eV": 1.44, "spin": "both", "filling": 0.0, "largest_shares": {"Si178": 0.16, "H237": 0.1, "Si116": 0.05, "Si176": 0.04}}]}, "end": {"iao_charges": {"H237": 0.32, "Si178": 1.05, "Si176": 1.35, "N131": -0.93}}}, "ends_in_HSE06": {"start": [{"atom": "H237", "bonds_angstrom": {"Si176": 1.639, "Si178": 1.656}, "bond_angles_degrees": [140.0]}, {"atom": "Si178", "bonds_angstrom": {"H237": 1.656, "N136": 1.659, "N128": 1.659, "N131": 1.678}, "bond_angles_degrees": [95.8, 106.1, 108.5, 109.2, 112.4, 123.2]}, {"atom": "Si176", "bonds_angstrom": {"O191": 1.633, "O206": 1.635, "H237": 1.639, "N135": 1.71}, "bond_angles_degrees": [96.8, 98.1, 106.0, 115.5, 115.9, 119.0]}, {"atom": "N131", "bonds_angstrom": {"Si178": 1.678, "Si165": 1.708, "Si116": 1.779}, "bond_angles_degrees": [89.1, 121.6, 139.4]}], "end": [{"atom": "H237", "bonds_angstrom": {"N131": 1.033}}, {"atom": "Si178", "bonds_angstrom": {"N128": 1.704, "N136": 1.715, "N131": 1.826, "Si176": 2.441}, "bond_angles_degrees": [89.7, 103.4, 104.4, 105.2, 109.2, 138.7]}, {"atom": "Si176", "bonds_angstrom": {"O191": 1.669, "O206": 1.691, "N135": 1.74, "Si178": 2.441}, "bond_angles_degrees": [90.0, 109.6, 111.1, 111.6, 113.1, 119.3]}, {"atom": "N131", "bonds_angstrom": {"H237": 1.033, "Si165": 1.789, "Si178": 1.826, "Si116": 1.889}, "bond_angles_degrees": [88.2, 101.2, 104.3, 109.3, 118.7, 132.8]}]}, "near_atoms_in_HSE06_angstrom": {"start": {"H237": [0.05, -1.25, 0.35], "N131": [-1.21, 0.8, -0.78], "Si178": [-1.41, -0.78, -0.25], "Si176": [0.98, -1.06, 1.68], "O206": [1.85, 0.31, 1.43], "O224": [1.92, 0.98, -1.0], "Si165": [-1.63, 2.13, 0.22], "N136": [-1.6, -1.43, -1.77], "Si116": [-1.43, 0.25, -2.45], "O203": [-0.63, 2.22, 1.54], "Si169": [2.34, 1.59, 0.42], "N128": [-2.56, -0.91, 0.94], "N135": [-0.3, -0.92, 2.81], "Si110": [2.28, 0.05, -2.33], "O191": [1.75, -2.5, 1.64], "Si179": [-2.04, -1.17, 2.56], "N129": [1.71, 3.18, 0.79], "O187": [-1.53, 3.39, -0.78], "N126": [-3.21, 1.85, 0.81], "Si101": [0.47, 0.55, -3.72], "Si149": [-3.91, 0.27, 0.68], "O222": [2.48, -3.09, -0.71], "Si115": [-1.91, -2.99, -2.48], "Si180": [2.44, -3.79, 0.75], "Si173": [-0.08, -0.64, 4.53], "O202": [-0.87, -4.32, 1.67], "H144": [1.54, -2.27, 4.63]}, "top, those over 0.1 Å from the start": {"H237": [0.0, 0.0, 0.0], "N131": [-1.09, 0.74, -0.69], "Si178": [-1.36, -0.9, -0.15], "Si176": [0.82, -0.99, 1.5], "O191": [1.62, -2.45, 1.47], "O222": [2.57, -3.15, -0.77], "H144": [1.68, -2.15, 4.53]}, "end, those over 0.1 Å from the start": {"H237": [0.02, 1.08, -0.89], "N131": [-0.97, 0.83, -0.73], "Si178": [-1.06, -0.88, -0.09], "Si176": [0.8, -1.08, 1.47], "O206": [1.79, 0.29, 1.35], "O224": [1.85, 1.06, -1.06], "N136": [-1.5, -1.43, -1.66], "N128": [-2.45, -0.85, 0.9], "O191": [1.67, -2.5, 1.53], "O222": [2.56, -3.15, -0.76], "H144": [1.8, -2.06, 4.5]}}, "run_times": ["r²SCAN relaxation in our DFT code (236 atoms): 60 s on 16 vCPUs (AMD EPYC).", "r²SCAN single point with a search for lower states in our DFT code, 4 runs (236 atoms): 93 to 531 s each on 16 vCPUs (AMD EPYC, Intel Xeon).", "sketches of the reaction's routes from a model of springs: 4 s on 2 vCPUs (AMD EPYC).", "searches for saddles and their ends with a learned potential, and not DFT (236 atoms): 31 s on one shared H100.", "r²SCAN single point in our DFT code, 3 runs (236 atoms): 41 to 61 s each on 16 vCPUs (AMD EPYC, AMD EPYC 9755).", "r²SCAN relaxation of a reaction's end in our DFT code, 4 runs (236 atoms): 110 to 271 s each on 16 vCPUs (Intel Xeon).", "r²SCAN elastic band in our DFT code (236 atoms): 468 s on 16 vCPUs (AMD EPYC).", "HSE06 relaxation in our DFT code (236 atoms): 245 s on 16 vCPUs (AMD EPYC).", "HSE06 single point with a search for lower states in our DFT code (236 atoms): 29 s on one H200.", "HSE06 relaxation of a reaction's end in our DFT code, 2 runs (236 atoms): 273 to 416 s each on 16 vCPUs (Intel Xeon).", "HSE06 elastic band in our DFT code (236 atoms): 2,215 s on 32 vCPUs (AMD EPYC).", "HSE06 single point with a search for lower states in our DFT code, 3 runs (236 atoms): 30 to 31 s each on one H100.", "HISS single point with a search for lower states in our DFT code, 3 runs (236 atoms): 49 to 82 s each on one H100.", "HISS single point with a search for lower states in our DFT code (236 atoms): 48 s on one H200.", "r²SCAN displacements of hydrogen in our DFT code, 3 runs (236 atoms): 161 to 289 s each on 16 vCPUs (AMD EPYC, Intel Xeon)."]}